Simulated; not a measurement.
{"formula": "LaBiOSe2", "space_group": "P4/nmm", "property": "Seebeck coefficient against doping and temperature", "of": {"carriers": "electrons"}, "method": {"name": "Boltzmann equation at a constant relaxation time, on HSE06's bands with spin–orbit coupling, as our own script fitted them to its levels and r²SCAN's", "program": "The DFT code and BoltzTraP2 26.3.1", "known_error": "In our tests on 16 doped crystals with gaps under 1 eV in r²SCAN, it missed 66 measured coefficients by 20 μV/K in the median, and nine in ten by under 70. Our checks add no k-points between the lines that a note describes, so a value can occasionally be off by several times what they show, above all where many bands cross near an edge, as in a supercell."}, "notes": ["The undoped values hang on the gap, and the coefficient above all on the assumption that electrons and holes have the same relaxation time. At 300 K they hold only for a perfect crystal, since a real one's defects can outnumber so few carriers.", "Each mass is that of one parabolic band with as many electrons and the same conductivity or Seebeck coefficient. Those are of the electrons alone, and count the undoped crystal's own among them.", "While one sign of carrier conducts, the coefficient depends on how the relaxation time changes with energy, and not on its length. The second set of values has scattering in proportion to the density of states, which in doped crystals missed measurements by more, nearly always falling short, and sometimes had the wrong sign.", "The highest power factor is sought among the dopings of 10¹⁷ to 10²¹ per cm³ that give the coefficient the carriers' own sign, and leave the Fermi level within 0.5 eV of the gap.", "Doping only moves the Fermi level in the static crystal's bands, which is crude at 10²¹ per cm³. Phonon drag and polarons are left out, and whether the crystal can be so doped or so heated isn't calculated.", "The remaining notes are on the crystal's structure and ground state.", "The ground state's two gaps alone don't show whether spin–orbit coupling has inverted the bands.", "Without spin–orbit coupling, the gap in r²SCAN+rVV10 of a compound of Pb, Bi or Po can be far wider than the real one, as it is in PbTe and Bi₂Te₃.", "With spin–orbit coupling a gap in r²SCAN+rVV10 is usually too narrow, unless the bands are inverted, so it needn't be nearer the real one than the gap without."], "caution": "Some of these results are doubtful; see the notes after them.", "structure": {"origin_choice": 2, "cell": {"a": 4.122, "c": 14.644}, "sites": [["La", "2c", 0.25, 0.25, 0.0829], ["Bi", "2c", 0.25, 0.25, 0.6328], ["O", "2a", 0.75, 0.25, 0], ["Se", "2c", 0.25, 0.25, 0.3978], ["Se", "2c", 0.25, 0.25, 0.8121]], "relaxed_in": "r²SCAN+rVV10", "starting_structure": "a calculated one from the Materials Project"}, "values": {"net_doping_per_cm3": [1e+18, 1e+19, 1e+20, 1e+21], "seebeck_coefficient_microvolt_per_K": {"300 K": [-447, -249, -71, null], "600 K": [-273, -306, -123, null], "900 K": [-108, -225, -160, null]}, "seebeck_coefficient_with_scattering_by_density_of_states_microvolt_per_K": {"300 K": [-438, -240, -70, null], "600 K": [-327, -297, -106, null], "900 K": [-181, -244, -131, null]}, "seebeck_coefficient_by_axis_microvolt_per_K": {"a": {"300 K": [-447, -249, -71, null], "600 K": [-273, -306, -123, null], "900 K": [-108, -225, -160, null]}, "c": {"300 K": [null, null, null, null], "600 K": [null, null, null, null], "900 K": [null, null, null, null]}}, "conductivity_over_relaxation_time_1e18_per_ohm_m_s": {"300 K": [0.2, 1.9, 16, null], "600 K": [0.35, 1.7, 16, null], "900 K": [1.7, 2.4, 15, null]}, "conductivity_over_relaxation_time_by_axis_1e18_per_ohm_m_s": {"a": {"300 K": [0.3, 2.9, 24, null], "600 K": [0.52, 2.6, 23, null], "900 K": [2.5, 3.5, 22, null]}, "c": {"300 K": [null, null, null, null], "600 K": [null, null, null, null], "900 K": [null, null, null, null]}}, "undoped_seebeck_coefficient_microvolt_per_K": {"300 K": -232, "600 K": -120, "900 K": -86}, "undoped_seebeck_coefficient_with_scattering_by_density_of_states_microvolt_per_K": {"300 K": -443, "600 K": -218, "900 K": -166}, "undoped_seebeck_coefficient_by_axis_microvolt_per_K": {"a": {"300 K": -232, "600 K": -120, "900 K": -87}, "c": {"300 K": null, "600 K": null, "900 K": null}}, "undoped_conductivity_over_relaxation_time_1e18_per_ohm_m_s": {"300 K": 0.0021, "600 K": 0.28, "900 K": 1.6}, "undoped_conductivity_over_relaxation_time_by_axis_1e18_per_ohm_m_s": {"a": {"300 K": 0.0031, "600 K": 0.42, "900 K": 2.5}, "c": {"300 K": null, "600 K": null, "900 K": null}}, "undoped_carriers_of_each_sign_per_cm3": {"300 K": 6700000000000000.0, "600 K": 1e+18, "900 K": 6.7e+18}, "fermi_level_above_the_conduction_band_bottom_eV": {"300 K": [-0.08, -0.02, 0.09, null], "600 K": [-0.18, -0.08, 0.08, null], "900 K": [-0.19, -0.14, 0.05, null]}, "conductivity_mass_in_electron_masses": {"300 K": [0.14, 0.15, 0.17, null], "600 K": [0.16, 0.17, 0.18, null], "900 K": [0.18, 0.18, 0.19, null]}, "seebeck_mass_in_electron_masses": {"300 K": [0.7, 0.67, 0.53, null], "600 K": [0.57, 0.56, 0.5, null], "900 K": [0.52, 0.52, 0.49, null]}, "highest_power_factor_over_relaxation_time_1e10_W_per_m_K2_s": {"300 K": 14, "600 K": 26, "900 K": 37}, "doping_at_that_power_factor_per_cm3": {"300 K": 2e+19, "600 K": 5e+19, "900 K": 1e+20}, "seebeck_coefficient_at_that_power_factor_microvolt_per_K": {"300 K": -174, "600 K": -171, "900 K": -160}, "gap_of_these_bands_eV": 0.44}, "ground_state": {"method": "r²SCAN+rVV10", "program": "dft", "energy_above_hull_meV_per_atom": 0, "magnetic_order": "none"}, "notes_on_the_results": {"notes": ["The bands are r²SCAN's, corrected by a fit to HSE06's own levels at 36 k-points. Near the edges the fit misses a point that is left out of it by about 7 meV, on average.", "The bands have a gap of 0.44 eV, against a gap of 0.35 eV in r²SCAN with spin–orbit coupling. HSE06 was made self-consistent on a thin k-mesh, which can widen a narrow gap by about 0.05 eV. HSE06 places f bands only roughly, so these results would be unreliable if the narrow f bands of La lay near a band edge, which this calculation doesn't tell.", "The sums count the calculated bands' states within 1.2 eV of the band edges, with BoltzTraP2's limit on the Fermi function's argument (fd._FD_XMAX) set to 60. For the second set, our script finds the mean squared velocity at each energy in bins of 0.005 meV, on up to eight randomly shifted k-meshes.", "BoltzTraP2 interpolated the bands from 419 k-points that symmetry leaves distinct, and misses further points near the edges by about 3 meV. The crystal's lattice planes lie up to 14.6 Å apart, so each k-point near a band edge was put on a line of 12 across the zone, at right angles to those planes. As a check, the sums were repeated with lines of half as many, and with a Fourier series that is smoother from one line to the next, each time with other random shifts. That changes the given tables of Seebeck coefficients and conductivities by 4% or less, with a coefficient's size taken as at least 86 μV/K and at most 500. The values along an axis are null wherever it conducts under 2% as well as the best, since the fit's errors of a few meV can exceed the bands' own dispersion along it.", "The undoped crystal's own electrons and holes change the coefficient by 10 μV/K or more up to 10¹⁸ per cm³ at 600 K and up to 10¹⁹ at 900 K, and the second set's often at heavier doping and lower temperature too. Those values hang on the gap, and on giving electrons and holes the same relaxation time.", "A Seebeck coefficient is also null where the Fermi level would lie over 0.5 eV beyond the gap, which wasn't calculated.", "The values without an axis are for grains of all orientations side by side. It can conduct under 5% as well along c as it does at best, so the coefficient there is of little use, and a few carriers of the other sign can set it."]}, "run_times": {"this_property": ["r²SCAN single point, 2 runs (10 atoms): 10 s (32 k-points) and 21 s (243 k-points) on 4 vCPUs (AMD EPYC).", "r²SCAN single point with band energies, 3 runs (10 atoms, 128 k-points): from 16 s (bands at 14 k-points) to 30 s (bands at 79 k-points) on 4 vCPUs (AMD EPYC), summing to 69 s.", "r²SCAN+SOC single point with band energies, 9 runs (10 atoms, 72 k-points): from 13 s (bands at 6 k-points) to 1.8 min (bands at 106 k-points) on 16 vCPUs, summing to 5.0 min.", "Gaussian-process model of a hybrid's correction to the bands, 3 runs: 1 s each on 4 vCPUs (Intel Xeon), summing to 3 s.", "HSE06+SOC single point with band energies, 2 runs (10 atoms, 16 k-points, light settings): 2.1 min (bands at 12 k-points) and 3.2 min (bands at 18 k-points) on 16 vCPUs (AMD EPYC).", "BoltzTraP2, band interpolation and Boltzmann transport, 3 runs (10 atoms, 8 bands): from 25 s (419 irreducible k-points) to 36 s (335 irreducible k-points) on 4 vCPUs (AMD EPYC), summing to 92 s.", "Together these used 3.0 vCPU-hours."]}}